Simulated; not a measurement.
{"formula": "Ba2Cu2O3", "space_group": "C2/m", "property": "lattice thermal conductivity", "of": {"temperature_K": 300}, "method": {"name": "the phonons' Boltzmann equation with three-phonon, four-phonon and isotope scattering, and wave-like tunnelling between branches, on forces from r²SCAN", "program": "The DFT code, phono3py 4.13 and FourPhonon 1.3, with our own scripts for the force constants", "known_error": "In our tests near 300 K, some in PBEsol, crystals that were too anharmonic for this method or had imaginary modes came out at 0.3 to 4 times the measured value."}, "notes": ["The crystal is taken as perfectly ordered, and any mixing of its elements on one kind of site, as in a solid solution, would usually lower the conductivity, and greatly if their masses differ widely.", "An element's sites are numbered in the order in which the structure lists them.", "Wavevectors q are in the reciprocal axes of the conventional cell.", "The remaining notes are on the crystal's structure and ground state.", "r²SCAN binds monovalent Cu in oxides too weakly against divalent Cu and the metal, by about 0.1 eV for each Cu atom in our test against measurement. So it makes Cu₂O unstable against CuO and Cu, though the real one is stable.", "r²SCAN puts Cu's and Ag's filled d levels too high, so such a compound's gap is typically 0.8 to 1.5 eV too narrow, and can close."], "caution": "Some of these results are doubtful; see the notes after them.", "structure": {"cell": {"a": 13.34, "b": 4.073, "c": 5.584, "beta": 103.07}, "sites": [["Ba", "4i", 0.3659, 0, 0.7061], ["Cu", "4i", 0.0839, 0, 0.7866], ["O", "2a", 0, 0, 0], ["O", "4i", 0.17, 0, 0.59]], "relaxed_in": "r²SCAN", "starting_structure": "a calculated one from the Alexandria database"}, "values": {"conductivity_W_per_m_K": null}, "ground_state": {"method": "r²SCAN", "program": "dft", "energy_above_hull_meV_per_atom": 41, "magnetic_order": "none"}, "notes_on_the_results": {"notes": ["The conductivity isn't settled, since at 300 K the calculated widths of its phonons are on average 15.2% of their frequencies, counting none as over 100%, and we trust this perturbation theory only up to 8%. Without four-phonon scattering, whose calculated rates are unsure once they are so high, the mean width would be 6.7%. The fitted force constants give no imaginary phonon.", "The solution itself came to 1.49 W/(m K), as a mean over directions. That and the figures below may be far off, and count as no values. In our tests, crystals that were too anharmonic mostly came out at 0.4 to 0.9 times their measured conductivities, but CuI at 4 times. The force constants were fitted to the forces in 206 randomly displaced supercells, with Born charges found by perturbation theory with r²SCAN.", "By direction, the solution came to 1.74 W/(m K) along a, 1.37 along b and 1.56 along c, and its principal values are 1.06, 1.37 and 2.03. The lowest lies 33° from the normal to a and b.", "The heat capacity is 1.71 MJ/(m³ K). In displacements as large as classical thermal motion's, the cubic forces are 22% of the harmonic ones. The strongest bonds set that figure, which says little of a loosely held atom. Over all the modes, most of which carry little heat, the phonons' widths are on average 15.2% of their frequencies, and would be 6.7% without four-phonon scattering. Four-phonon collisions make 26% of the scattering of those that carry the heat.", "Half of the heat is carried by phonons below 37 cm⁻¹, and nine tenths below 99, in a spectrum that reaches 800 and whose widest gap runs from 366 to 640. Half is carried by free paths of over 12 nm, in modes that hold 1.3% of the heat capacity. Half is carried by phonons that are faster than 1.9 km/s, and half by those that live longer than 6.2 ps. These medians follow whichever modes still carry the heat, so more scattering can raise them.", "By frequency, in steps of 50 cm⁻¹ from zero, the shares of the heat are 65, 25, 3, 0, 0 and 2%, with 4% above 300. By branch, counted from the lowest at each wavevector, the first 6 carry 36, 22, 19, 8, 5 and 1%, and the other 15 together 10%.", "These are the 8 modes with the largest shares of the heat on this mesh of 1,650 wavevectors, each with its number of equivalent wavevectors, its frequency, speed and lifetime, and their joint share: branch 3 at q = (0, 0, 1/11), ×2, 21 cm⁻¹, 4.2 km/s, 33 ps, 2.9%; branch 1 at q = (0, 1/15, 0), ×2, 8 cm⁻¹, 1.5 km/s, 210 ps, 2.3%; branch 3 at q = (1/5, 0, −1/11), ×2, 34 cm⁻¹, 4.7 km/s, 20 ps, 2.1%; branch 3 at q = (1/5, 1/15, −1/11), ×4, 36 cm⁻¹, 4.1 km/s, 14 ps, 2.0%; branch 1 at q = (0, 1/15, 1/11), ×4, 14 cm⁻¹, 1.8 km/s, 64 ps, 1.8%; branch 3 at q = (1/5, 0, 0), ×2, 22 cm⁻¹, 4.4 km/s, 19 ps, 1.7%; branch 1 at q = (1/5, 1/15, 0), ×4, 15 cm⁻¹, 2.0 km/s, 46 ps, 1.5%; branch 2 at q = (1/5, 0, −1/11), ×2, 10 cm⁻¹, 1.4 km/s, 150 ps, 1.5%. The modes nearest Γ also stand for the longer waves that the mesh misses, so their shares, and those of the lowest frequencies, depend on the mesh. The four-phonon rates are sampled at random, so the lifetime and share of a mode that is scattered mostly that way can be far off.", "It would be 47% higher without four-phonon scattering, the same with one isotope of each element, and the same by relaxation times, which treat every collision as resisting the flow. Tunnelling between modes gives 16% of it, or 0.23 W/(m K), which is left out of the shares of the heat above. Our own correction for the longest sound waves, which phono3py's mesh samples poorly, gives 9% of the conductivity. In grains of 100 nm, whose walls scatter every phonon, it is 1.22 W/(m K), or 82% as much. Of the heat in those grains, tunnelling aside, half is carried below 45 cm⁻¹ and nine tenths below 133, and the lowest three branches carry 71%. With the bulk crystal's tunnelling, the conductivity within such a grain is 1.42 W/(m K) along a, 1.13 along b and 1.26 along c. Tunnelling isn't calculated again for the mean values without four-phonon scattering, with one isotope of each element and in grains, but is held at 0.23 W/(m K).", "By the fitted force constants, the lowest optical mode at Γ is 54 cm⁻¹, with 78% of its kinetic energy on Ba and 17% on Cu; and the lowest mode of the waves that double the cell, at q = (1, 0, 1/2), is 19 cm⁻¹, moving the atoms mostly along b, with 67% of its kinetic energy on Ba and 33% on O (22% on O1 and 11% on O2). Under 40 cm⁻¹ the fit can be off by tens of cm⁻¹, and can hide a weak instability.", "At 300 K its phonons are strongly damped. Heat then also shifts their frequencies, which is left out, and can change the value by a third or more.", "A separate calculation of its harmonic spectrum, by frozen waves, found no imaginary mode at its own wavevectors."]}, "run_times": {"this_property": ["Drawing of randomly displaced supercells: 2 s on 4 vCPUs (AMD EPYC).", "r²SCAN single point, 208 runs: from 8 s (21 atoms, 6 k-points) to 33 s (35 atoms, 2×2×2 k-mesh) on 4 vCPUs (AMD EPYC), summing to 58 min.", "r²SCAN single point, 2 runs (35 atoms, 12 k-points): 11 s each on 16 vCPUs (AMD EPYC).", "r²SCAN DFPT permittivity and Born charges with their ground state (7 atoms, 120 k-points, further k-points of its own for the field's response): 13 s on 16 vCPUs (AMD EPYC).", "phono3py and FourPhonon, phonon Boltzmann transport with three-phonon scattering and randomly sampled four-phonon processes, after a fit of force constants to given forces (7 atoms, 1,650 three-phonon q-points): 4.2 min on 16 vCPUs (AMD EPYC).", "Together these used 5.2 vCPU-hours."]}}